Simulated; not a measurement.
{"material": "amorphous SiO₂/largely crystalline HfO₂ with an oxide layer of Ac", "family": "dipole layers between amorphous silica and largely crystalline hafnia", "design": {"dopant": "Ac", "codopant": null, "share": 50}, "added_cations_1e14_per_cm2": {"Ac": 7.26}, "method": "Learned potentials made this structure. NEP89 quenched the two films, and PET-MAD relaxed them, and then, with every mass set to 25 u, melted the middle of the stack at 5000 K, held it at 3200 K for 4.5 ps, cooled it to 1400 K in 9 ps and then to 100 K, and relaxed it. r²SCAN at 500 eV (PAW, Γ point, dipole correction) then relaxed it for up to 12 steps, towards 0.12 eV/Å. Atoms tagged 0 stayed where the potentials put them, and those tagged 2 moved as one body. The undoped stacks' and crystalline oxides' values were calculated beforehand in the DFT code, with the same PAW files. A threshold shift is the vacuum step of a blank, which is the same stack with a layer of HfO₂, less this stack's.", "check_against_measurements": "This method missed its check: for six elements, differences between mean shifts were 0.32 V off, where 0.25 was allowed and predicting no change gives 0.44. That supports a large change's direction, and not its size. The other quantities are unchecked. No measured shift was compared for Ac.", "limits": "There is no silicon channel, gate metal or fixed charge, and the layer was put at the interface by hand. The potentials have no explicit long-range electrostatics. PET-MAD's energies favour large dipoles more than r²SCAN's do, so it probably exaggerates differences between layers. The slab's free faces can set its gap. The melt's height is fixed by an assumed volume for each oxide, which the added thickness mostly repeats.", "note": "This is one small glass. Its step scatters from glass to glass by 0.6 to 1.2 V, depending on the layer, so only the mean of many is a prediction. A state's shares are as the DFT code divides it among the atoms, and another division would give other shares.", "zero_of_the_shifts": "The blank only adds HfO₂ to HfO₂, which should shift nothing, yet its vacuum step lies 0.26 ± 0.05 V from that of the stack with no layer, for an unknown cause. So the zero of these shifts is unsure by about that much, and those from the blank were mostly more negative than the measured ones.", "threshold_shift_of_all_cells_V": {"mean": -0.705, "standard_error": 0.076, "cells": 128, "mean_from_the_stack_with_no_layer": -0.44}, "r2SCAN": {"vacuum_step_hafnia_less_silica_eV": -0.285, "slab_gap_eV": 3.585, "highest_filled_state_shares": {"Si": 0.0, "O": 0.94, "Hf": 0.03, "Ac": 0.04}, "lowest_empty_state_shares": {"Si": 0.18, "O": 0.69, "Hf": 0.0, "Ac": 0.13}, "threshold_shift_V": -1.737, "largest_force_left_eV_per_angstrom": 0.539, "dopants": {"Ac": {"effective_coordination_number": 5.69, "oxygen_bond_angstrom": 2.533, "share_of_its_oxygens_on_Si": 0.45, "share_of_its_oxygens_on_Hf": 0.67}}, "Si_O_Si_bridges": 41, "oxygens_on_one_Si": 14, "O_O_bonds": 0}, "structure_from_the_learned_potentials": {"cell_angstrom": [10.5, 10.5, 30.0], "elements": "Si O Si O Si O Si Si O O O Si O Si O O O Si O O O O Si O Si O O O O Si O O O O O O Si Si Si Si Si O O O O O Si O O O O O O O O O Si O O O Si Si O O O Si O Si O O Si Si O O Hf Hf O O Hf O Hf O O O O Hf Hf O Hf O Hf O O Hf O O O O O Hf O Hf O O O O Hf O O O O Hf O O Hf O O Hf Hf O O Hf O Hf Hf O Hf O O O Hf O O O Hf O O O O O O Hf Hf O O Ac Ac O O Ac O O O O Ac O O Ac Ac O O O Ac Ac", "tags": "01010000111111011111110110011001001011101000011110000010000101001101001012122112212112211222111221112121111122121111221112221212122122122212122211111111111111111111", "positions_angstrom": [[3.743, 9.258, 7.321], [3.626, 1.326, 11.931], [0.996, 9.025, 6.479], [2.083, 10.422, 10.193], [5.669, 6.847, 7.487], [3.729, 0.395, 7.534], [1.188, 6.043, 6.16], [9.689, 3.949, 5.928], [0.21, 5.869, 14.003], [2.316, 4.585, 15.013], [8.833, 5.678, 15.928], [8.753, 0.892, 9.324], [3.474, 8.222, 16.363], [0.768, 3.74, 11.209], [6.398, 7.084, 8.912], [8.138, 5.684, 13.374], [4.012, 9.911, 19.02], [9.663, 2.056, 14.774], [0.441, 4.601, 9.893], [9.151, 9.959, 9.88], [5.799, 7.839, 12.87], [9.79, 3.628, 11.873], [3.985, 4.706, 6.281], [1.39, 0.424, 12.791], [4.566, 1.078, 13.407], [5.349, 4.508, 5.355], [6.988, 3.467, 7.189], [8.422, 1.773, 10.681], [4.614, 2.446, 14.226], [10.188, 5.199, 8.594], [9.614, 4.097, 7.556], [0.72, 8.227, 10.393], [8.946, 6.193, 8.878], [3.477, 3.138, 6.52], [1.638, 4.412, 12.39], [4.702, 2.614, 8.601], [7.068, 5.095, 12.338], [9.214, 6.284, 14.498], [2.065, 0.944, 11.479], [4.295, 1.884, 7.217], [8.637, 2.571, 12.083], [2.595, 9.152, 6.171], [4.532, 5.652, 7.531], [8.241, 4.316, 5.223], [0.747, 9.041, 8.09], [1.404, 2.308, 10.832], [1.132, 4.519, 13.954], [8.396, 7.782, 10.757], [1.395, 3.302, 17.784], [8.18, 1.117, 6.185], [0.695, 7.567, 5.812], [9.844, 1.242, 8.194], [0.072, 10.287, 5.991], [0.232, 5.026, 5.342], [5.939, 0.775, 12.544], [2.716, 5.594, 5.756], [6.854, 4.629, 6.037], [5.634, 1.477, 6.404], [7.288, 1.22, 8.595], [7.258, 3.441, 12.279], [9.772, 1.103, 6.543], [9.732, 8.766, 10.859], [5.046, 8.304, 6.984], [3.22, 8.6, 8.714], [7.239, 5.468, 10.775], [7.709, 6.674, 9.786], [6.85, 6.189, 6.547], [1.745, 9.051, 9.374], [0.929, 5.877, 7.771], [10.278, 2.436, 5.744], [5.056, 6.674, 13.658], [7.044, 1.832, 7.099], [9.603, 3.426, 18.948], [2.993, 3.037, 22.764], [5.219, 1.253, 19.247], [1.744, 6.529, 24.351], [5.848, 4.784, 24.775], [5.935, 8.546, 17.595], [2.758, 9.997, 20.628], [0.598, 4.78, 24.777], [1.745, 3.032, 24.351], [2.084, 0.086, 17.061], [8.243, 3.031, 22.765], [3.462, 6.745, 13.918], [7.32, 7.874, 19.901], [9.656, 8.279, 23.247], [6.995, 3.032, 24.351], [6.682, 2.652, 19.525], [3.446, 6.099, 15.915], [0.6, 8.28, 24.771], [4.407, 8.284, 23.246], [5.522, 10.033, 22.961], [4.102, 4.823, 21.072], [5.55, 4.617, 19.36], [5.551, 5.267, 12.829], [0.6, 1.282, 24.774], [8.242, 6.535, 22.764], [1.416, 0.728, 19.937], [4.164, 2.998, 18.948], [5.464, 8.426, 19.486], [3.041, 4.785, 24.723], [8.612, 6.468, 20.61], [0.27, 6.528, 22.961], [4.042, 1.163, 21.005], [4.156, 8.302, 21.163], [1.79, 6.343, 17.213], [8.357, 9.897, 20.538], [9.501, 8.287, 21.158], [0.273, 3.032, 22.96], [2.991, 10.031, 22.763], [6.775, 9.638, 15.423], [9.657, 4.78, 23.248], [10.349, 0.704, 15.306], [5.567, 6.402, 15.201], [5.014, 9.73, 16.235], [2.002, 8.245, 19.692], [8.292, 1.285, 24.722], [1.744, 10.03, 24.348], [1.966, 8.658, 17.648], [4.535, 6.556, 19.231], [5.134, 1.009, 17.185], [9.658, 1.282, 23.247], [5.849, 1.282, 24.776], [6.993, 6.533, 24.35], [8.398, 3.211, 20.518], [3.042, 8.282, 24.721], [3.045, 6.546, 20.608], [3.041, 1.284, 24.716], [7.116, 4.975, 20.603], [8.289, 4.783, 24.719], [4.407, 4.783, 23.247], [9.618, 4.76, 21.196], [8.292, 8.282, 24.723], [8.241, 10.033, 22.765], [0.503, 5.09, 18.247], [5.521, 3.032, 22.962], [2.992, 6.532, 22.764], [5.85, 8.285, 24.774], [4.363, 4.525, 16.684], [0.268, 10.031, 22.961], [1.601, 5.336, 19.866], [4.409, 1.282, 23.245], [6.995, 10.032, 24.352], [5.521, 6.534, 22.96], [8.666, 2.592, 15.885], [8.354, 7.978, 17.179], [3.156, 2.464, 16.337], [8.857, 1.629, 13.354], [9.789, 9.199, 12.376], [6.753, 4.236, 15.944], [6.718, 5.227, 17.938], [4.084, 10.386, 14.402], [9.128, 1.288, 20.972], [9.096, 7.885, 14.589], [0.904, 9.278, 14.37], [0.244, 8.643, 16.751], [6.417, 10.284, 20.101], [2.22, 2.996, 20.459], [7.437, 9.408, 13.25], [0.302, 3.168, 14.365], [8.933, 9.962, 18.662], [9.53, 6.382, 18.804], [10.349, 1.212, 17.887], [5.543, 2.306, 10.632]]}, "structure_after_r2SCAN": {"cell_angstrom": [10.5, 10.5, 30.0], "elements": "Si O Si O Si O Si Si O O O Si O Si O O O Si O O O O Si O Si O O O O Si O O O O O O Si Si Si Si Si O O O O O Si O O O O O O O O O Si O O O Si Si O O O Si O Si O O Si Si O O Hf Hf O O Hf O Hf O O O O Hf Hf O Hf O Hf O O Hf O O O O O Hf O Hf O O O O Hf O O O O Hf O O Hf O O Hf Hf O O Hf O Hf Hf O Hf O O O Hf O O O Hf O O O O O O Hf Hf O O Ac Ac O O Ac O O O O Ac O O Ac Ac O O O Ac Ac", "tags": "01010000111111011111110110011001001011101000011110000010000101001101001012122112212112211222111221112121111122121111221112221212122122122212122211111111111111111111", "positions_angstrom": [[3.743, 9.258, 7.321], [3.427, 1.332, 11.893], [0.996, 9.025, 6.479], [2.007, 10.365, 10.196], [5.669, 6.847, 7.487], [3.729, 0.395, 7.534], [1.188, 6.043, 6.16], [9.689, 3.949, 5.928], [0.065, 5.906, 13.782], [2.057, 4.464, 14.924], [8.96, 5.468, 15.938], [8.718, 0.745, 9.272], [3.132, 8.002, 16.009], [0.706, 3.677, 11.094], [6.398, 7.084, 8.912], [7.967, 5.41, 13.475], [3.435, 9.757, 18.782], [9.477, 2.07, 14.711], [0.461, 4.701, 9.89], [9.135, 9.747, 9.638], [5.673, 7.535, 12.631], [9.71, 3.461, 11.64], [3.985, 4.706, 6.281], [1.037, 0.714, 12.649], [4.395, 0.993, 13.318], [5.349, 4.508, 5.355], [6.988, 3.467, 7.189], [8.484, 1.437, 10.709], [4.456, 2.321, 14.216], [10.188, 5.199, 8.594], [9.614, 4.097, 7.556], [0.691, 8.145, 10.375], [8.946, 6.193, 8.878], [3.477, 3.138, 6.52], [1.552, 4.269, 12.328], [4.702, 2.614, 8.601], [7.027, 4.952, 12.278], [9.1, 6.153, 14.474], [1.895, 1.0, 11.376], [4.295, 1.884, 7.217], [8.586, 2.393, 11.979], [2.595, 9.152, 6.171], [4.532, 5.652, 7.531], [8.241, 4.316, 5.223], [0.747, 9.041, 8.09], [1.431, 2.35, 10.531], [0.916, 4.507, 13.823], [8.355, 7.734, 10.802], [0.824, 3.251, 17.539], [8.18, 1.117, 6.185], [0.695, 7.567, 5.812], [9.844, 1.242, 8.194], [0.072, 10.287, 5.991], [0.232, 5.026, 5.342], [5.754, 0.772, 12.423], [2.716, 5.594, 5.756], [6.854, 4.629, 6.037], [5.634, 1.477, 6.404], [7.288, 1.22, 8.595], [7.244, 3.326, 12.067], [9.772, 1.103, 6.543], [9.694, 8.723, 10.826], [5.046, 8.304, 6.984], [3.22, 8.6, 8.714], [7.236, 5.423, 10.752], [7.704, 6.654, 9.799], [6.85, 6.189, 6.547], [1.717, 9.001, 9.388], [0.929, 5.877, 7.771], [10.278, 2.436, 5.744], [4.872, 6.426, 13.423], [7.044, 1.832, 7.099], [8.955, 3.316, 18.698], [2.371, 2.885, 22.52], [4.664, 1.127, 19.047], [1.122, 6.376, 24.107], [5.226, 4.631, 24.531], [5.402, 8.433, 17.395], [2.192, 9.868, 20.4], [-0.024, 4.627, 24.533], [1.123, 2.879, 24.107], [2.196, -0.209, 16.488], [7.621, 2.878, 22.521], [3.275, 6.45, 13.62], [6.751, 7.752, 19.705], [9.034, 8.127, 23.003], [6.373, 2.879, 24.107], [6.08, 2.557, 19.22], [3.217, 5.96, 15.714], [-0.022, 8.127, 24.527], [3.785, 8.131, 23.002], [4.9, 9.88, 22.717], [3.499, 4.695, 20.795], [4.954, 4.518, 18.974], [5.435, 4.979, 12.626], [-0.022, 1.129, 24.53], [7.62, 6.382, 22.52], [0.909, 0.602, 19.615], [3.532, 2.802, 18.697], [4.91, 8.304, 19.272], [2.419, 4.632, 24.479], [8.047, 6.307, 20.344], [-0.352, 6.375, 22.717], [3.451, 1.011, 20.795], [3.578, 8.149, 20.927], [1.431, 6.316, 16.957], [7.762, 9.734, 20.311], [8.918, 8.141, 20.938], [-0.349, 2.879, 22.717], [2.369, 9.878, 22.519], [6.344, 9.495, 15.202], [9.035, 4.627, 23.004], [10.407, 0.904, 15.282], [5.322, 6.169, 14.986], [4.531, 9.626, 16.033], [1.463, 8.127, 19.441], [7.67, 1.132, 24.478], [1.122, 9.877, 24.104], [1.669, 8.464, 17.413], [3.948, 6.448, 18.943], [4.752, 0.888, 17.027], [9.036, 1.13, 23.003], [5.227, 1.129, 24.532], [6.371, 6.38, 24.106], [7.777, 3.105, 20.263], [2.42, 8.129, 24.477], [2.449, 6.402, 20.331], [2.419, 1.131, 24.472], [6.54, 4.848, 20.315], [7.667, 4.63, 24.475], [3.785, 4.63, 23.004], [9.032, 4.608, 20.968], [7.67, 8.13, 24.479], [7.619, 9.881, 22.522], [-0.041, 5.072, 17.782], [4.899, 2.88, 22.718], [2.37, 6.38, 22.52], [5.228, 8.132, 24.53], [4.065, 4.437, 16.695], [-0.354, 9.878, 22.717], [1.026, 5.266, 19.498], [3.787, 1.129, 23.001], [6.373, 9.88, 24.108], [4.899, 6.381, 22.716], [8.388, 2.417, 15.824], [7.817, 7.865, 17.001], [2.725, 2.314, 16.235], [8.688, 1.564, 13.336], [9.71, 9.252, 12.305], [6.486, 4.022, 15.834], [6.312, 5.214, 17.725], [3.731, 10.225, 14.075], [8.525, 1.142, 20.71], [8.734, 7.698, 14.507], [0.933, 9.431, 14.281], [-0.042, 8.77, 16.614], [5.819, 10.152, 19.923], [1.585, 2.941, 20.188], [7.199, 9.265, 13.093], [-0.119, 3.325, 14.227], [8.278, 9.814, 18.422], [9.041, 6.316, 18.606], [9.729, 1.116, 17.777], [5.082, 2.698, 10.816]]}, "run_times": ["melt and quench of 2 cells with the learned potential PET-MAD, 64 runs (164 atoms): 2,915 to 5,634 s each on 4 vCPUs (AMD EPYC, Intel Xeon).", "r²SCAN relaxation, 128 runs (164 atoms): 361 to 2,056 s each on 16 vCPUs (AMD EPYC, Intel Xeon).", "HSE06 single point, 4 runs (164 atoms): 862 to 1,192 s each on 16 vCPUs (AMD EPYC)."]}